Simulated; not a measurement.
{"formula": "Sc4MgGa3", "space_group": "R-3m", "property": "optical response and colour of a metal", "method": {"name": "r²SCAN", "program": "dft", "known_error": "In our tests on 21 metals, its reflectance near 633 nm missed the measured one by 4 percentage points in the median, but by 19 to 28 in copper, TiN and AuAl₂, and in an earlier test by 38 in VN."}, "notes": ["The spectrum is that of independent particles, without local fields or spin–orbit coupling. The free electrons' damping isn't calculated, but taken as 0.1 eV. The transitions between bands are smeared by 0.1 eV, and their lifetimes, which would smooth peaks and dips, are left out.", "A reflectance is a flat surface's at normal incidence, and the colour is that of its mirror reflection in daylight. They and ε are means over polarisations. The film is free-standing and has that mean ε, and the sunlight is AM1.5G. The sphere is far smaller than the wavelength, and a value for a range is a mean over photon energy.", "The lowest plasmon is taken as the first energy at which ε₁ rises through zero with an ε₂ under 2, or under 5 if that zero is sharp. The strongest peak of energy loss can lie far higher. Over 8 eV ε₁ often grazes zero, so the plasmon can be many eV wide, and another zero could have counted. Its energy hasn't been tested against measurement."], "structure": {"cell": {"a": 4.781, "c": 23.568}, "sites": [["Sc", "6c", 0, 0, 0.1301], ["Sc", "6c", 0, 0, 0.382], ["Mg", "3a", 0, 0, 0], ["Ga", "3b", 0, 0, 0.5], ["Ga", "6c", 0, 0, 0.2594]], "relaxed_in": "r²SCAN", "starting_structure": "a calculated one from the Alexandria database"}, "values": {"unscreened_plasma_energy_of_free_electrons_eV": 3.22, "least_unscreened_plasma_energy_over_polarisations_eV": 2.97, "polarisation_of_plasmon_and_onset": "across c", "lowest_plasmon_eV": 13.95, "interband_onset_eV": null, "reflectance_percent": {"450 nm": 59, "550 nm": 57, "633 nm": 58, "650 nm": 59}, "permittivity_at_633_nm": {"ε1": 0.9, "ε2": 28}, "interband_ε2": {"0.5 eV": 16, "0.75 eV": 16, "1 eV": 16, "1.25 eV": 17, "1.5 eV": 30, "2 eV": 27, "3 eV": 11, "5 eV": 8.3}, "colour_CIELAB": {"L*": 81, "a*": 1, "b*": -1, "C*": 1}, "sunlight_absorbed_by_an_opaque_piece_percent": 45, "daylight_through_a_10_nm_film_percent": 18, "width_of_hyperbolic_range_eV": 0.0, "absorption_of_a_small_sphere_in_water_um2_per_um3": {"400 to 700 nm": 14, "700 to 1350 nm": 3.3}, "mean_interband_ε2_from_800_to_2500_nm": 18}, "ground_state": {"method": "r²SCAN", "program": "dft", "energy_above_hull_meV_per_atom": 48, "magnetic_order": "none"}, "notes_on_the_results": {"notes": ["The free electrons' plasma energy is 3.22 eV (3.3 across c and 3.0 along c). The plasmon is given for light polarised across c, where the crystal conducts best. That polarisation's ε₁ first rises through zero at 0.65 eV, but with an ε₂ of 19 that is too damped to count as a plasmon. The lowest zero that is sharp, or has little loss, is the plasmon at 13.95 eV.", "Up to 8 eV, the mean ε₂ of the transitions between bands has local peaks of 36 at 1.7 eV and 11 at 5.6 eV. For light polarised across c, the ε₂ of the transitions between bands is already over 1 at 0.3 eV, the lowest energy that is looked at, so no onset is given. A clear window, in which it stays under 1 just above the plasmon, is looked for only where the plasmon lies under 5 eV.", "At 633 nm, by axis, ε is 1.4 + 27i across c and −0.10 + 30i along c. Depending on the polarisation, it reflects 58% across c and 60% along c, a contrast of 2 points.", "The absorption of a small sphere of it in water has no strong, clear peak between 0.5 and 5 eV, but rises to 53 μm² per μm³ by 5 eV. The sphere's plasmon needs ε₁ near −3.5 and a small ε₂.", "From 4.25 eV to 4.99 eV, ε₁ is negative for one polarisation and positive for another, and that is the widest of several such stretches. But to count as hyperbolic it has to be larger in size than ε₂ in both, and no such range is 0.05 eV wide. Within that stretch it comes nearest at 4.80 eV, where ε is −1.0 + 8.0i across c and 1.6 + 8.7i along c."]}, "run_times": {"this_property": ["r²SCAN single point with independent-particle optics (8 atoms, 500 k-points, 114 bands, k·p interpolation between the k-points): 76 s on 4 vCPUs (AMD EPYC)."]}}